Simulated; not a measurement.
{"formula": "Ba14Sn3As12", "space_group": "R3", "property": "Mössbauer parameters", "of": {"nucleus": "119Sn"}, "method": {"name": "r²SCAN+rVV10", "program": "dft", "known_error": "In our tests its isomer shifts missed 27 measured ones by 0.12 mm/s on average, and its splittings were typically a quarter off, and too large for tin(II)."}, "notes": ["The parameters are for atoms at rest. Velocities are for the γ ray of 23.87 keV. The splitting has the sign of eQVzz, for the excited level's tabulated quadrupole moment Q of −132 mb (Stone, IAEA, INDC(NDS)-0833, 2021). A site's number counts its element's sites in the structure's order.", "The isomer shift is against CaSnO₃ or SnO₂, from the density at the nucleus by a straight line that is fitted to the measured shifts of 27 sites. How well it ranks similar crystals hasn't been tested.", "Spin–orbit coupling is left out, which can move the gradients at and beside Sn. In our tests it moved some heavy elements' by next to nothing, and Bi's in Bi₂Se₃ by over half.", "The remaining notes are on the crystal's structure and ground state.", "The gap in r²SCAN+rVV10 is typically 20 to 30% too narrow, by our tests."], "values": {"sites": {"Sn1": {"isomer_shift_mm_per_s": 1.95, "quadrupole_splitting_mm_per_s": 0.52, "Vzz_1e21_V_per_m2": -6.32, "asymmetry": 0, "Vzz_axis": "along c (towards a neighbouring Sn)"}, "Sn2": {"isomer_shift_mm_per_s": 1.8, "quadrupole_splitting_mm_per_s": -0.26, "Vzz_1e21_V_per_m2": 3.13, "asymmetry": 0, "Vzz_axis": "along c (towards a neighbouring Sn)"}, "Sn3": {"isomer_shift_mm_per_s": 2.47, "quadrupole_splitting_mm_per_s": 1.0, "Vzz_1e21_V_per_m2": -12.1, "asymmetry": 0, "Vzz_axis": "along c"}}, "mean_isomer_shift_mm_per_s": 2.07}, "structure": {"cell": {"a": 13.644, "c": 18.147}, "sites": [["Ba", "3a", 0, 0, 0], ["Ba", "3a", 0, 0, 0.2127], ["Ba", "9b", 0.04, 0.4406, 0.825], ["Ba", "9b", 0.0485, 0.5983, 0.0879], ["Ba", "9b", 0.0472, 0.5978, 0.5833], ["Ba", "9b", 0.0669, 0.2551, 0.6778], ["Sn", "3a", 0, 0, 0.3987], ["Sn", "3a", 0, 0, 0.5584], ["Sn", "3a", 0, 0, 0.7961], ["As", "9b", 0.1592, 0.7087, 0.7682], ["As", "9b", 0.1731, 0.4628, 0.5254], ["As", "9b", 0.1721, 0.7137, 0.2587], ["As", "9b", 0.1726, 0.4686, 0.0099]], "relaxed_in": "r²SCAN+rVV10", "starting_structure": "a guess, made by putting other elements into another crystal's structure, and relaxing or resizing it with learned potentials"}, "ground_state": {"method": "r²SCAN+rVV10", "program": "dft", "energy_above_hull_meV_per_atom": 0, "magnetic_order": "none"}, "notes_on_the_results": {"notes": ["By Löwdin's projections, Sn1's valence shell holds 1.29 s and 2.40 p electrons, of which the p orbital along the axis of Vzz holds 0.87 electrons, and the two across it 0.76 each on average; Sn2's valence shell holds 1.28 s and 2.32 p electrons, of which the p orbital along the axis of Vzz holds 0.80 electrons, and the two across it 0.76 each on average; Sn3's valence shell holds 1.52 s and 2.28 p electrons, of which the p orbital along the axis of Vzz holds 0.90 electrons, and the two across it 0.69 each on average. These counts move charge from anions to cations, so they compare only between sites with like neighbours, and to about 0.03 electron. In our tests such counts followed large changes of a gradient, but not always those of about 10%. In a few test crystals an s electron was worth about +3.6 mm/s of shift, and a p electron −0.4."]}, "run_times": {"this_property": ["r²SCAN+rVV10 single point with electric field gradients (29 atoms, 50 k-points): 35 s on 16 vCPUs (AMD EPYC).", "r²SCAN+rVV10 single point (29 atoms, 50 k-points): 50 s on 16 vCPUs (AMD EPYC).", "Together these used 23 vCPU-minutes."]}}